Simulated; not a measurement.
{"formula": "Na2LaCeSn2", "space_group": "P-6m2", "property": "magnetic ground state among collinear orders", "method": {"name": "r²SCAN", "program": "dft", "known_error": "On compounds of Ce, Yb and the actinides in our tests, it told rightly whether a magnet has a net moment or is an antiferromagnet in 29 of 41, and gave moments to 30 of 43 that have no magnetic order. Its competing phases and elements may have used any of our builds. Put on one zero, their energies agreed within 0.13 meV per atom in nine of ten, but about one magnetic run in fifty ended in another state."}, "notes": ["The moments are spins alone, and a site's is that within a sphere whose radius is about 0.4 of its atom's shortest bond.", "The values with spin–orbit coupling rest on a further run, with no atom moved and the spins started along c. All the others leave it out. A small change in Ce's spin doesn't show that the coupling matters little.", "r²SCAN leaves the 4f electron of trivalent Ce at the Fermi level, which can make an insulator a metal. A partly filled 4f shell has several states in r²SCAN, and a calculation can end in one that is up to 0.1 eV per atom above the lowest.", "r²SCAN can give a metal moments that are too large, or that the real one lacks, and can choose the wrong order.", "The moment on Ce is the spin alone, without the orbital moment, which opposes the spin and is usually larger."], "caution": "Some of these results are doubtful; see the notes after them.", "values": {"magnetic_order": "antiferromagnetic", "kind_of_order_is_decided_in_this_method": false, "net_moment_μB_per_formula_unit": 0.0, "site_moments_μB": {"Ce": [1.04, -1.04]}, "with_spin_orbit": {"sizes_of_spin_moments_μB": {"Ce": 1.03}}, "without_it_on_the_same_k_points": {"sizes_of_spin_moments_μB": {"Ce": 1.04}}, "list_of_orders": [{"order": "the ground state's order (spins opposed in 2/3 of the Ce–Ce pairs at 5.59 Å and all at 6.69 Å)", "energy_meV_per_magnetic_atom": -1.9}, {"order": "spins opposed in none of the Ce–Ce pairs at 5.59 Å and all at 6.69 Å", "energy_meV_per_magnetic_atom": -1.7}, {"order": "spins opposed in 2/3 of the Ce–Ce pairs at 5.59 Å and none at 6.69 Å", "energy_meV_per_magnetic_atom": -0.9}, {"order": "parallel spins", "energy_meV_per_magnetic_atom": 0}]}, "structure": {"cell": {"a": 5.588, "c": 6.693}, "sites": [["Na", "2g", 0, 0, 0.2518], ["La", "1c", "1/3", "2/3", 0], ["Ce", "1f", "2/3", "1/3", 0.5], ["Sn", "1d", "1/3", "2/3", 0.5], ["Sn", "1e", "2/3", "1/3", 0]], "relaxed_in": "r²SCAN", "starting_structure": "a calculated one from the Open Quantum Materials Database"}, "ground_state": {"method": "r²SCAN", "program": "dft", "energy_above_hull_meV_per_atom": 1}, "notes_on_the_results": {"notes": ["By their coarse meshes of k-points, the list's energies can be several meV off.", "The magnetic order is undecided, since the lowest states are too close to rank with confidence. One of them has a net moment of 1.0 μB per formula unit, and the values are for another. Spins are opposed in 2/3 of the Ce–Ce pairs at 5.59 Å and in all at 6.69 Å. The spins form alternating (101) layers, 3.9 Å apart.", "This is the lowest state found from five collinear starts. The list's distances and energies, per Ce, are from rougher runs with fewer k-points, on the structure relaxed from parallel spins. With the full k-points, and relaxed only where that promised a gain, this state lies 1.7 meV per Ce below parallel spins. Relaxing this order promised next to no gain, so its structure is the one to which the parallel start relaxed. The list leaves out the state without moments, which lies at +552.", "The search for the ground state has two passes, and its times and messages cover both. That descent is used where it ends clearly lower. The competing phases had no such descent, so a magnetic one may have a lower state too, which would raise the crystal against it. Other runs, those with parallel spins too, may have ended in higher fillings of the orbitals with no warning, so the differences between the magnetic orders can be off either way.", "The filling of the orbitals can lower the symmetry, and so split sites and k-points that would be equivalent. The space group, polarity and names of k-points here are those of the structure with any slight distortion averaged out. To within 0.01 Å, the relaxed atoms themselves have the space group P3m1."]}}